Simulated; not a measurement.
{"formula": "LiSrP", "space_group": "P6_3/mmc", "property": "large polarons", "method": {"name": "r²SCAN, by Fröhlich's model and Feynman's solution of it, from the band masses, the Born charges and the vibrations at Γ", "program": "dft", "known_error": "In our tests on six simple semiconductors and halides, the electrons' coupling lay within 20% of the value that follows from measurements in five (listed by Devreese, arXiv:cond-mat/0004497) and was half of it in CuCl (whose measured phonon we took from memory), and holes, edges of d or f bands and compounds of Pb, Bi or Po weren't tested."}, "notes": ["Masses are in electron masses, at the polar phonons' energy from each band edge, and α is the Fröhlich coupling. The model leaves out short-range forces, which can trap a carrier whatever its α.", "The remaining notes are on the crystal's structure and ground state.", "The gap in r²SCAN is typically 20 to 30% too narrow, by our tests."], "structure": {"cell": {"a": 4.373, "c": 8.047}, "sites": [["Li", "2c", "1/3", "2/3", 0.25], ["Sr", "2a", 0, 0, 0], ["P", "2d", "1/3", "2/3", 0.75]], "relaxed_in": "r²SCAN", "starting_structure": "a calculated one from the Materials Project"}, "values": {"electron_frohlich_coupling": 1.41, "electron_polaron_binding_meV": 48, "electron_polaron_mass_m_e": 0.65, "hole_frohlich_coupling": 1.25, "hole_polaron_binding_meV": 42, "hole_polaron_mass_m_e": 0.67, "mean_longitudinal_polar_phonon_meV": 33}, "ground_state": {"method": "r²SCAN", "program": "dft", "energy_above_hull_meV_per_atom": 0, "magnetic_order": "none"}, "notes_on_the_results": {"notes": ["ε∞ is 6.96 and ε₀ is 19.7, and 1/ε∞ − 1/ε₀, as a mean over directions, is 0.0904. The longitudinal polar modes that screen most lie between 28 and 55 meV.", "Electrons, at M: the conductivity mass is 0.47, and α uses ⟨√m⟩² = 0.58. Summed over the polar modes, α is 1.41, and with a mean phonon of 33 meV the length √(ħ/2mω) is 14.1 Å. The polaron is bound by 47.8 meV, and its mass is 0.65. With the band's anisotropy, the coupling adds to the polaron's mass, to first order, as α = 1.78 would in a round band. By direction and band, the masses run from about 0.21 to 1.3 or more, so one mass stands for them only roughly. Another valley at Γ, 0.12 eV further from the gap, is left out.", "Holes, at Γ: the conductivity mass is 0.53, and α uses ⟨√m⟩² = 0.46, over 3 bands. Summed over the polar modes, α is 1.25, and with a mean phonon of 33 meV the length √(ħ/2mω) is 15.8 Å. The polaron is bound by 42.4 meV, and its mass is 0.67. By direction and band, the masses run from about 0.13 to 0.78 or more, so one mass stands for them only roughly.", "Each band within 0.12 eV of an edge is calculated out to 0.4 Å⁻¹ from it, and interpolated smoothly between the calculated directions. The conductivity mass is from the carriers' mean squared speed in those bands, by Boltzmann's weights. Their kT is set to two fifths of the phonons' energy, so that a parabolic band's current would be carried at that energy.", "For the coupling and the range of masses, a band is taken as a parabola in each direction, which understates α and the polaron's mass where it flattens further out. Where it doesn't reach the phonons' energy, the parabola is fitted where it comes nearest to that, and is rough. In the coupling, a split-off band counts by its Boltzmann factor at 300 K, or is left out if it's over 0.04 eV away and flat in some direction. A polaron's mass is the conductivity mass times the factor that Feynman's whole solution gives for the ellipsoid that best fits its band."]}, "run_times": {"this_property": ["r²SCAN DFPT Γ-point phonons, permittivity and Born charges with their ground state (6 atoms, 144 k-points, 405-point k-mesh for the density and further k-points of its own for the field's response): 50 s on 4 vCPUs (AMD EPYC).", "r²SCAN single point with band energies, 4 runs (6 atoms, 81 k-points): from 3 s (bands at 3 k-points) to 7 s (bands at 49 k-points) on 4 vCPUs (AMD EPYC), summing to 21 s.", "Together these used 4.7 vCPU-minutes."]}}